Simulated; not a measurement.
{"formula": "GaAl2Sb3", "space_group": "Cc", "property": "band gap under pressure", "method": {"name": "r²SCAN+rVV10, from cells of slightly less and more volume with the shape and atoms relaxed, at 0 K", "program": "dft", "known_error": "In our tests of r²SCAN on nine mostly stiff crystals without moments, the gap's dE/d ln V was on average 1.0 eV from the measured one and its dE/dP 7 meV per GPa, though a soft crystal's error per GPa can be many times that."}, "notes": ["The slopes leave out spin–orbit coupling, which can change them.", "The remaining notes are on the crystal's structure and ground state.", "The gap in r²SCAN+rVV10 is typically 20 to 30% too narrow, by our tests.", "With spin–orbit coupling a gap in r²SCAN+rVV10 is usually too narrow, so it needn't be nearer the real one than the gap without."], "caution": "Some of these results are doubtful; see the notes after them.", "structure": {"cell": {"a": 7.52, "b": 13.026, "c": 7.517, "beta": 109.38}, "sites": [["Ga", "4a", 0, 0.0828, 0], ["Al", "4a", -0.0001, 0.2495, 0.5], ["Al", "4a", 0.0006, 0.4165, 1.0002], ["Sb", "4a", 0.1246, 0.0825, 0.3737], ["Sb", "4a", 0.1246, 0.2489, 0.8753], ["Sb", "4a", 0.1266, 0.4165, 0.3757]], "relaxed_in": "r²SCAN+rVV10", "starting_structure": "a calculated one from the Alexandria database"}, "values": {"gap_slope_with_pressure_meV_per_GPa": null, "gap_slope_with_log_volume_eV": null, "least_direct_gap_slope_with_log_volume_eV": -2.6, "hydrostatic_bulk_modulus_GPa": 57.0}, "ground_state": {"method": "r²SCAN+rVV10", "program": "dft", "energy_above_hull_meV_per_atom": 3, "band_gap_eV": 1.27, "band_gap_with_spin_orbit_eV": 1.05, "magnetic_order": "none"}, "notes_on_the_results": {"notes": ["With 2% less and more volume (steps of 0.02 in ln V), and the shape and atoms relaxed, the pressure changes by +1.19 and −1.09 GPa, which is a bulk modulus of 57.0 GPa. Each 1% of volume changes a by 0.33%, b by 0.34% and c by 0.33%, and the angles too.", "The r²SCAN+rVV10 gap changes by −7 meV when squeezed and by −57 meV when stretched. Those make no single slope. The squeezed side alone gives a dE/d ln V of 0.37 eV and the stretched side −2.84, and neither counts as a result.", "The least direct gap changes by +52 meV when squeezed and by −52 meV when stretched, so its dE/d ln V is −2.60 eV and its dE/dP is 45.6 meV per GPa."]}, "run_times": {"this_property": ["r²SCAN+rVV10 relaxation in a fixed cell, 7 runs (12 atoms, 5×5×5 k-mesh): from 24 s (1 step) to 80 s (5 steps) on 16 vCPUs, summing to 6.1 min.", "r²SCAN+rVV10 single point with band energies, 2 runs (12 atoms, 3×3×3 k-mesh): 28 s (bands at 25 k-points) and 31 s (bands at 24 k-points) on 4 vCPUs (AMD EPYC).", "r²SCAN+rVV10 single point with band energies (12 atoms, 3×3×3 k-mesh, bands at 43 k-points): 18 s on 16 vCPUs (Intel Xeon).", "Together these used 1.8 vCPU-hours."]}}